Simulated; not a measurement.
{"formula": "As", "space_group": "R-3m", "property": "the elastic constants, and the bulk, shear and Young's moduli", "method": {"name": "small strains, starting from the crystal as relaxed in LDA", "program": "our DFT code", "run_in": "LDA", "as_run": ["Our DFT code strained the relaxed crystal, in LDA."], "by_quantity": ["bulk modulus: LDA, Hill's mean"], "in_general": "The cell is strained slightly along each independent direction, its atoms are relaxed, and the elastic constants are read from the stresses, in the ground state's own method and magnetic order. The moduli are Hill's means for a dense polycrystal at 0 K. They say how a perfect crystal gives at first, and nothing of when it yields or breaks. Our DFT code, VASP or ABINIT gives the forces and stresses, and our own scripts fit the constants to them. Outside our DFT code they also relax the atoms, and they correct VASP's stress for its cutoff."}, "notes": ["Our DFT code strained the relaxed crystal, in LDA."], "caution": "Some of these results are doubtful; see the notes after them.", "structure": {"cell": {"a": 3.759, "c": 10.012}, "sites": [["As", "6c", 0, 0, 0.2303]], "relaxed_in": "LDA", "starting_structure": "a measured one from the Crystallography Open Database"}, "values": {"bulk_modulus_in_GPa": 62, "shear_modulus_in_GPa": 44, "Young's_modulus_in_GPa": 107}, "notes_on_the_results": {"notes": ["Elastic constants in GPa (atoms relaxed under strains of about 2%, x along a and y in the plane of a and b): C₁₁ = 159, C₁₂ = 46.9, C₁₃ = 33.0, C₃₃ = 66.7, C₄₄ = 56.8, C₁₄ = −31.0.", "A polycrystal, by Hill's mean: bulk modulus 61.7 GPa, shear modulus 44.2 GPa, Young's modulus 107 GPa, Poisson's ratio 0.21. The crystal is so anisotropic that the mean is only a rough guide, since Reuss's and Voigt's bounds put the shear modulus between 36.5 and 51.9 GPa."]}, "run_times": {"this_calculation": ["Our DFT code, LDA relaxation in a fixed cell for the elastic constants, 4 runs (2 atoms, 22×22×22 k-mesh): from 19 s to 57 s (both of those: 4 steps) on 16 vCPUs, summing to 2.7 min."]}}